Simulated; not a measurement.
{"formula": "LiAlSi2O6", "space_group": "C2/c", "property": "point defect", "of": {"defect": "Si on Al's site"}, "method": {"name": "HSE06 supercell at one k-point, with the atoms held where r²SCAN left them after a search in PBEsol, and corrected for its size", "program": "VASP 6.6.1, with our DFT code for the band gap and the permittivities, and pydefect 0.10.1 for the correction"}, "notes": ["Charges from +1 to −1 were calculated, in a supercell of 80 atoms whose images lie 9.5 Å apart. There, at one mean-value k-point, away from Γ, VASP relaxed eleven defect structures with PBEsol, and then, with r²SCAN, the best at each charge that the defect held. A relaxation stops, often at its first step in the second functional, once it is predicted to gain under 4 meV more in the first or 8 meV in the second, and that gain is counted. One that runs out of steps may have up to 50 meV left. The size correction (after Kumagai and Oba) uses a static permittivity of 7.0 to 13.4 by axis.", "Only the nearest neighbours are listed, so longer bonds may be left out.", "The remaining notes are on the crystal's structure and ground state.", "The gap in r²SCAN is typically 20 to 30% too narrow, by our tests."], "caution": "Some of these results are doubtful; see the notes after them.", "structure": {"cell": {"a": 9.495, "b": 8.388, "c": 5.221, "beta": 110.42}, "sites": [["Li", "4e", 0, 0.2284, 0.25], ["Al", "4e", 0, 0.5929, 0.25], ["Si", "8f", 0.2061, 0.0937, 0.7416], ["O", "8f", 0.1095, 0.4171, 0.1416], ["O", "8f", 0.1348, 0.2673, 0.6997], ["O", "8f", 0.1441, 0.0158, 0.4367]], "relaxed_in": "r²SCAN", "starting_structure": "a measured one from the Crystallography Open Database"}, "values": {"host_band_gap_eV": 7.54, "stable_charges": [1, -1], "transition_levels": [{"charges": "+1/-1", "above_valence_band_eV": 6.09, "below_conduction_band_eV": 1.45}]}, "ground_state": {"method": "r²SCAN", "program": "our DFT code", "energy_above_hull_meV_per_atom": 7, "magnetic_order": "none"}, "notes_on_the_results": {"notes": ["VASP then ran HSE06 on three of the defect's structures and on the perfect cell, with the atoms held. Those are the states that were stable in r²SCAN or might become so, and the hybrid hasn't tested any other charge. The valence-band top is the perfect cell's highest level, moved by r²SCAN's step from its k-point to the true top, and the gap of 7.5 eV is HSE06's by our DFT code.", "As the Fermi level rises through the gap, the defect's charge goes from +1 to −1. (+1/−1) lies 6.09 eV above the valence-band top and 1.45 eV below the conduction-band bottom. It takes more than one electron at once (negative U), and there the charge 0 lies 0.36 eV higher.", "Counting from the valence-band top, the study from r²SCAN's energies, in the same gap, has (+1/−1) at 6.17 eV.", "At a charge of +1, it has 6 O at 1.73 to 1.91 Å, where Al had 6 O at 1.82 to 2.00 Å. At a charge of −1, it has 3 O at 1.75 to 1.88 Å, where Al had 6 O at 1.82 to 2.00 Å (of which 3 O are now 2.58 to 2.71 Å away), and lies 0.5 Å off the site, and 3 O atoms have moved 0.7 to 0.8 Å off their sites.", "HSE06 often makes so wide a gap too narrow, by a few tenths of an eV or, in the widest, by over 2 eV, so levels may lie further from one edge or both than is given, and one just inside the true gap may be missed."], "on_the_method": {"known_error": "This sort of defect wasn't checked systematically, but donors' levels deeper than 0.1 eV were 0.3 eV from measured ones on average, and anion vacancies' 0.5 eV."}}, "run_times": {"this_property": ["Our DFT code, r²SCAN single point (20 atoms, 48 k-points): 7 s on 4 vCPUs (AMD EPYC).", "Our DFT code, HSE06 single point with band energies (20 atoms, 30 k-points, bands at 1 k-point): 32 s on 16 vCPUs (AMD EPYC).", "Our DFT code, r²SCAN single point with band energies (20 atoms, 96 k-points, bands at 4 k-points): 13 s on 4 vCPUs (AMD EPYC).", "Our DFT code, r²SCAN DFPT Γ-point phonons, permittivity and Born charges with their ground state (20 atoms, 48 k-points, further k-points of its own for the field's response): 26 s on 16 vCPUs (AMD EPYC).", "pydefect, finite-size charge corrections, 12 runs: 2 to 3 s each on 4 vCPUs (AMD EPYC), summing to 25 s.", "Its runs, timed or not, include those on the perfect crystal, and the semilocal search for the defect's structures."]}}